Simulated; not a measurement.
{"formula": "Ca2NpO5", "space_group": "C2/c", "property": "Bader charges", "method": {"name": "r²SCAN+U (U = 1 eV on Np), with Bader's analysis of the density", "program": "our DFT code", "known_error": "In our tests on over 100 crystals, our DFT code's and VASP's mean charges of an element differed by 0.01 e in the median, and by about 0.3 e at most, in perchlorates, where our DFT code's match a calculation with all the electrons."}, "notes": ["Sites are numbered by element in the order of the structure's list, and are given only where an element's atoms differ by 0.05 e or more.", "A Bader charge is not an oxidation state: in a salt it's usually smaller, and in an alloy it also counts how the atoms share the space.", "Our own script averages the atoms' charges, and gives any maximum of the density on a bond between two like atoms of a non-metal or metalloid to those atoms.", "The values leave out spin–orbit coupling.", "The remaining notes are on the crystal's structure and ground state.", "The ground state's moments on neptunium are the spins alone, without the orbital moments that spin–orbit coupling brings. The real moments on neptunium, and their order, may be quite different, or they may vanish.", "With spin–orbit coupling a gap in r²SCAN+U is usually too narrow, so it needn't be nearer the real one than the gap without.", "r²SCAN+U can choose the wrong magnetic order, or give one to a crystal that really has none."], "caution": "The crystal's structure or ground state is in some doubt; see the notes after the results.", "structure": {"cell": {"a": 11.899, "b": 5.605, "c": 7.928, "beta": 114.48}, "sites": [["Ca", "8f", 0.1375, 0.4997, 0.2563], ["Np", "4a", 0, 0, 0], ["O", "4e", 0, 0.1846, 0.25], ["O", "8f", 0.072, 0.3089, 0.9604], ["O", "8f", 0.1668, 0.1393, 0.6438]], "relaxed_in": "r²SCAN+U (U = 1 eV on Np)", "starting_structure": "a calculated one from the Alexandria database"}, "values": {"mean_charges_e": {"Ca": 1.61, "Np": 2.82, "O": -1.21}, "charges_of_unlike_sites_e": {"O1": -1.26, "O2": -1.2, "O3": -1.19}, "mean_basin_volumes_Å3": {"Ca": 12.5, "Np": 14.1, "O": 16.2}}, "ground_state": {"method": "r²SCAN+U", "program": "our DFT code", "energy_above_hull_meV_per_atom": 12, "magnetic_order": "antiferromagnetic", "kind_of_order_is_decided_in_this_method": false}, "notes_on_the_results": {"notes": ["The remaining notes are on the crystal's structure and ground state.", "Another structure of this formula, one built by analogy in space group P2_1/c, lies 12 meV per atom below the crystal.", "The magnetic order is undecided, since the lowest states are too close to rank with confidence.", "The gap depends on the order: in r²SCAN+U and on the same k-points, another state, with a net moment of 1.0 μB per formula unit, has a gap that is 0.17 eV narrower."]}, "run_times": {"this_property": ["Our DFT code, r²SCAN+U single point with Bader charges (16 atoms, 200 k-points, spin-polarised): 85 s on 16 vCPUs (Intel Xeon)."]}}